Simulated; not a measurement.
{"formula": "C14H20MnN2O14", "space_group": "P-1", "property": "magnetic ordering temperature, exchange couplings and magnons", "method": {"name": "r²SCAN+U+rVV10 (U = 1.7 eV on Mn) fit to collinear orders' energies, with a classical Monte Carlo", "program": "The DFT code and UppASD 6.0.2", "known_error": "On oxides and fluorides with a U it was mostly too low, and came within a quarter of the measured ordering temperature for 7 of 9 in our first test but only 1 of 11 in a second, where it gave 0.1 to 2 times the measured one, and it was far too high for a ferromagnetic iodide."}, "notes": ["These values belong to the calculated collinear order, which may well not be the real one, and another order would have others.", "The couplings are from the energies of collinear orders, with the relaxed crystal held. 14 runs were made, in cells of up to 102 atoms. The k-meshes have 12 to 16 points.", "The remaining notes are on the crystal's structure and ground state.", "In our tests on oxides of divalent Mn or Ni, the gap in r²SCAN with a U was mostly too narrow, by up to 1.8 eV.", "r²SCAN+U+rVV10 can choose the wrong magnetic order, or give one to a crystal that really has none."], "caution": "The crystal's structure or ground state is in some doubt; see the notes after the results.", "values": {"curie_temperature_K": null}, "structure": {"cell": {"a": 7.229, "b": 7.186, "c": 10.471, "alpha": 90.79, "beta": 92.1, "gamma": 120.85}, "sites": [["N", "2i", 0.2196, 0.6873, 0.3038], ["H", "2i", 0.0824, 0.3105, 0.8261], ["H", "2i", 0.139, 0.8677, 0.8185], ["H", "2i", 0.1361, 0.2087, 0.5323], ["H", "2i", 0.1583, 0.7168, 0.5509], ["H", "2i", 0.2619, 0.4448, 0.9334], ["H", "2i", 0.2764, 0.8335, 0.9298], ["H", "2i", 0.392, 0.2646, 0.7147], ["H", "2i", 0.4168, 0.7788, 0.7304], ["H", "2i", 0.4959, 0.77, 0.047], ["H", "2i", 0.4472, 0.2328, 0.0935], ["Mn", "1a", 0, 0, 0], ["C", "2i", 0.1842, 0.1792, 0.2821], ["C", "2i", 0.2904, 0.2253, 0.5153], ["C", "2i", 0.3115, 0.7311, 0.5335], ["C", "2i", 0.3438, 0.2137, 0.3897], ["C", "2i", 0.3695, 0.7194, 0.4099], ["C", "2i", 0.433, 0.2581, 0.6169], ["C", "2i", 0.4577, 0.7661, 0.6336], ["O", "2i", 0.0275, 0.1986, 0.3077], ["O", "2i", 0.05, 0.6804, 0.3279], ["O", "2i", 0.1665, 0.2968, 0.8962], ["O", "2i", 0.2184, 0.1303, 0.1712], ["O", "2i", 0.2212, 0.9268, 0.9022], ["O", "2i", 0.2658, 0.6695, 0.195], ["O", "2i", 0.43, 0.7111, 0.9626]], "relaxed_in": "r²SCAN+U+rVV10 (U = 1.7 eV on Mn)", "starting_structure": "a measured one from the Crystallography Open Database"}, "ground_state": {"method": "r²SCAN+U+rVV10", "program": "dft", "energy_above_hull_meV_per_atom": 263, "magnetic_order": "ferromagnetic", "kind_of_order_is_decided_in_this_method": false}, "notes_on_the_results": {"notes": ["They are fitted to E = −Σ J e·e over pairs of unit vectors, so a positive J favours parallel spins. There are 4 couplings, out to 10.5 Å, which take in those of longer bonds. Of the couplings, 1 is too small to tell from none, and taken as none. The fit misses the energies by 0.00 meV per spin, where those energies span 0.01 meV per spin. The spins are Mn 5.0 μB, by the orders' net moments.", "No coupling reaches 0.01 meV, so its spins are as good as free, and there are no values.", "The remaining notes are on the crystal's structure and ground state.", "Its volume ends 7% smaller than in the measured structure from which it began. The calculation leaves out thermal and zero-point expansion.", "The magnetic order is undecided, since the lowest states are too close to rank with confidence. The spins lie 7.1 Å or more apart and hardly couple, so they would be paramagnetic at all but the lowest temperatures."]}, "run_times": {"this_property": ["r²SCAN+U+rVV10 single point, 14 runs (102 atoms, spin-polarised): from 15 s to 35 s (both of those: 12 k-points) on 16 vCPUs, summing to 5.0 min."]}}